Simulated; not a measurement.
{"fragment": "Mo((CH3)3CN)2(N(CH3)2)2", "formula": "MoC12H30N4", "covered_by": "H*, 13 in the cell, or 7.8 a nm²", "face": "Mo(321)", "about": "Part of a network of reactions for the thermal atomic layer deposition of Mo on itself. The slab was cut from the crystal at rev-vdW-DF2's lattice (a = 3.149 Å), and is 8.2 Å thick, with its lowest 45% of atoms held. It has narrow (110) terraces, between close-packed steps. In rev-vdW-DF2's tests of this slab with Cl, CO and an adatom, a finer k-mesh than the energies' moved an energy of adsorption by up to 0.02 eV (0.9%), a wider cell (where the site was the same) by 0.010 eV (0.5%), and more held layers by 0.007 eV (0.4%), where the percentages are of those energies' mean size.", "method": "Plane-wave PAW DFT in our DFT code. rev-vdW-DF2 made the structures and vibrations, from starts that learned potentials proposed, and r²SCAN+rVV10, optB88-vdW and RPBE are single points on those structures. optB88-vdW is close kin to rev-vdW-DF2, so their agreement shows little. RPBE has no dispersion, so it binds large fragments too weakly, to the slab and to each other. A star marks what is adsorbed. Energies are electronic, with no zero-point energy unless they say so. PET-MAD ran with D3 dispersion. The slab is Mo99, with its lowest 45 atoms held, in a cell of 1.67 nm² by 27.5 Å, with a dipole correction. Its k-mesh is 2×2 shifted for structures and 2×2 shifted for energies, which are extrapolated from a Gaussian smearing of 0.2 eV. Each energy had a search for lower electronic states. rev-vdW-DF2's also tested for a magnet, and the other methods have spin only where it found one. In a bond or a structure the slab's atoms are marked (s) and the layer's (l), and z is from the slab's highest atom under the layer alone. Atoms count as bonded within 1.22 times the sum of their covalent radii plus 0.1 Å, and hollows of different stacking aren't told apart. Wavenumbers are with the slab held still, so by the reduced mass the stretch of a bond to one of its atoms is too low, by up to about half where that atom is much the lighter. The layer is held still too, so the stretch of a heavy atom's bond to one of its light atoms can be several times too low. The layer's copies are spectators, and whatever the equation names is added to them. Every structure has that same count, which stay whole on the slab but are arranged anew, and its energy is taken against the layer alone, as its own search arranged it, which needn't be the lowest way. What is added can squeeze the spectators into the rest of a small cell, which can cost more than on a wide face at this coverage. Only a metal atom that is added, bare or in a complex, may bond to spectators, and not if one of its ligands is their like. Any other bond to one counts as another species, and so as another step. Whether such a layer would form, or last at a process's temperature, isn't tested here.", "the_layer_alone_in_rev-vdW-DF2": {"copies_by_their_bonds": {"H to 2 Mo": 9, "H to 3 Mo": 4}}, "known_errors": ["Against 9 binding energies of H, O and small molecules on Ru, Rh and Ir, derived from measurements, the mean absolute error was 0.33 eV (29% of the mean size) in rev-vdW-DF2, 0.49 (43%) in r²SCAN+rVV10, 0.33 (29%) in optB88-vdW and 0.29 (25%) in RPBE. In rev-vdW-DF2, all of them were too strong. RPBE's error is mostly that of NH₃ and two alkanes, which it binds too weakly or not at all. In rev-vdW-DF2, 7 differences between them of over 0.2 eV (0.61 on average) were 25% off, and 100% had the right sign. So rev-vdW-DF2 missed our pass mark (0.2 eV and 25%, with differences under 50% off and 85% right in sign). Trends between faces are barely tested. No measured case had a halogen, a precursor or a large ligand, or was on Mo or a compound.", "In all 26 whole reactions that were checked against tabulated enthalpies (of metal halides, carbonyls and RuO₄), all four methods put the way from the gaseous precursor to the film too far uphill, by a mean 1.6 to 1.9 eV a molecule (47% to 57% of the mean size). Their spread doesn't show this error, and how it's shared among the steps is unknown.", "That check is of clean faces. Among spectators only two values were checked, water's binding among O on Ru and CO's barrier to burning among O on Rh (with 0.44 of a layer, against the measured 0.5), and the mean absolute error was 0.18 eV (20% of the mean size) in rev-vdW-DF2, 0.33 (37%) in r²SCAN+rVV10, 0.18 (21%) in optB88-vdW and 0.27 (30%) in RPBE. These are too few for a pass.", "A lower arrangement may exist. A fragment that is no step's reactant has seldom had such a start.", "Of 161 random states and tops on covered faces, a search twice as long from another seed found one lower by over 0.1 eV for 29 (18%), by 1.12 eV at most, and only a higher one for 25. It found one for 1 of the 2 that had none.", "In 14 random cases with no spin in the narrower cells, VASP's r²SCAN+rVV10 gave the saddles' heights over their two ends within 0.008 eV of this program's on average (1.0% of their mean size), and 0.04 eV at worst."], "search": "The learned potential PET-MAD relaxed 56 starts, and then 32 changes to the lowest. The starts brought the free molecule down onto the layer or into a hole in it, or took its poses from the clean face, so a lower form may lie behind a barrier. One more had DFT's state on the clean face, held while the spectators settled. Some were set aside, as it broke up (3 starts). Another learned potential relaxed the lowest again. DFT relaxed 5 of the proposed structures.", "reaction": "Mo((CH3)3CN)2(N(CH3)2)2(g) → Mo((CH3)3CN)2(N(CH3)2)2*", "its_energy_eV": {"covered": {"rev-vdW-DF2": -4.12, "r²SCAN+rVV10": -4.73, "optB88-vdW": -4.07, "RPBE": 0.2, "range": "4.93 eV, 150% of their mean size (0.66 eV without RPBE)", "signs": "differ, but only by RPBE's"}, "clean": {"rev-vdW-DF2": -4.97, "r²SCAN+rVV10": -5.71, "optB88-vdW": -4.96, "RPBE": -0.73}}, "rise_from_the_clean_face_eV": {"rev-vdW-DF2": 0.86, "r²SCAN+rVV10": 0.98, "optB88-vdW": 0.9, "RPBE": 0.93, "range": "0.12 eV, 13% of their mean size (0.12 eV without RPBE)", "signs": "agree"}, "entrance": "PET-MAD pressed the molecule through the layer onto the slab and lifted it off in several ways, and DFT relaxed only the highest point of the lowest one or two, with the height of its centre held and springs that keep its bonds from stretching far, which can raise it. A point whose layer then moved by over 0.8 Å is passed over, so the easiest way in may be lower. It lay 3.3 Å from the slab, and at -0.55 eV against the free molecule in rev-vdW-DF2. So no clear barrier over the gas was seen, but the potential may hide one further in.", "in_rev-vdW-DF2": {"bonded": "Mo to 3 Mo; N to 2 Mo (×2); N to 1 Mo", "bonded_on_the_clean_face": "Mo to 5 Mo; N to 1 Mo (×4); C to 1 Mo; H to 1 Mo", "bonds_to_the_slab_Å": {"Mo1–Mo(s)": [2.48, 2.67, 3.06], "N15–Mo(s)": [2.02, 2.24], "N29–Mo(s)": [2.05, 2.18], "N34–Mo(s)": [2.32]}, "own_bonds_Å": {"C2–C6": 1.53, "C6–C7": 1.55, "C6–C11": 1.54, "Mo1–N15": 2.18, "C6–N15": 1.51, "C16–C20": 1.53, "C20–C21": 1.54, "C20–C25": 1.54, "Mo1–N29": 2.15, "C20–N29": 1.5, "Mo1–N34": 2.2, "C30–N34": 1.46, "N34–C35": 1.47, "Mo1–N43": 1.99, "C39–N43": 1.45, "N43–C44": 1.46}, "bader_charge_e": -1.39, "bader_charges_e": {"Mo1": 1.3, "C2": 0.02, "C6": 0.32, "C7": -0.01, "C11": 0.01, "N15": -1.17, "C16": 0.01, "C20": 0.33, "C21": -0.07, "C25": 0.02, "N29": -1.18, "C30": 0.3, "N34": -1.09, "C35": 0.31, "C39": 0.33, "N43": -1.05, "C44": 0.33}, "work_function_eV": {"the_layer_alone": 5.14, "with_it": 3.62}, "wavenumbers_cm-1": "57 61 71 72 79 93 120 125 131 141 146 155 164 166 175 180 197 209 212 221 227 230 231 239 256 267 271 282 292 294 301 306 323 326 348 365 380 381 403 426 431 472 475 498 505 512 531 566 603 749 755 846 869 871 884 898 901 909 924 929 935 986 989 998 1001 1005 1021 1051 1057 1097 1101 1105 1129 1130 1141 1177 1191 1196 1200 1201 1214 1298 1318 1326 1337 1342 1360 1368 1370 1384 1387 1389 1396 1400 1402 1408 1414 1415 1419 1420 1421 1430 1431 1432 1437 1441 1447 1450 1454 1459 1468 2625 2697 2809 2846 2863 2870 2882 2894 2900 2916 2921 2936 2939 2950 2951 2955 2962 2978 2987 2994 3000 3011 3019 3026 3040 3043 3049 3067 3073 3092", "to_the_nearest_spectators_Å": ["H32–H(l) 2.18", "H17–H(l) 2.27", "H14–H(l) 2.31"], "structure_Å": "Mo1 0.00 0.00 1.69; C2 0.50 2.48 4.15; H3 1.16 1.62 4.29; H4 -0.54 2.15 4.26; H5 0.71 3.22 4.94; C6 0.74 3.12 2.77; C7 2.21 3.59 2.76; H8 2.41 4.20 1.84; H9 2.39 4.29 3.59; H10 2.93 2.76 2.83; C11 -0.13 4.38 2.58; H12 -1.17 4.14 2.34; H13 -0.10 5.00 3.49; H14 0.26 4.98 1.75; N15 0.52 2.12 1.65; C16 -3.05 2.51 3.05; H17 -3.25 3.02 2.10; H18 -3.88 2.74 3.74; H19 -2.14 2.91 3.49; C20 -2.96 0.99 2.85; C21 -4.38 0.51 2.48; H22 -5.10 0.73 3.28; H23 -4.41 -0.58 2.32; H24 -4.76 1.05 1.58; C25 -2.53 0.31 4.15; H26 -1.45 0.41 4.32; H27 -2.77 -0.76 4.14; H28 -3.05 0.76 5.01; N29 -2.05 0.63 1.70; C30 0.27 -3.07 1.82; H31 0.41 -3.33 2.89; H32 -0.06 -4.03 1.34; H33 1.23 -2.73 1.40; N34 -0.77 -2.06 1.62; C35 -1.93 -2.53 2.39; H36 -2.79 -1.88 2.24; H37 -2.22 -3.55 2.07; H38 -1.69 -2.58 3.47; C39 2.99 0.03 2.70; H40 3.13 0.73 1.86; H41 3.66 -0.84 2.51; H42 3.32 0.52 3.64; N43 1.61 -0.41 2.78; C44 1.40 -1.16 4.01; H45 1.64 -0.54 4.89; H46 0.35 -1.48 4.11; H47 2.04 -2.06 4.04; Mo(s) -1.23 -1.61 -0.61; Mo(s) 1.04 -0.26 -0.76; Mo(s) -0.99 1.60 0.07; Mo(s) 1.49 2.66 -0.03; Mo(s) -3.17 0.01 0.09; H(l) -0.24 -6.20 1.30; H(l) -3.74 3.44 -0.08; H(l) 1.00 6.19 -0.08"}, "doubts": ["Some of these results are doubtful; see the notes after them."], "notes_on_the_results": {"doubts": ["In rev-vdW-DF2 3 of 7 starts of Mo((CH3)3CN)2(N(CH3)2)2* on the clean face didn't stay as they were. The lowest of those became Mo((CH3)3CN)2(N(CH3)2)* + N(CH3)2*, 1.67 eV below the given state, which may be short-lived."]}, "run_times": ["a search for a fragment's layers with the learned potential PET-MAD (139 atoms): 1,909 s on 16 vCPUs (AMD EPYC).", "anneals by molecular dynamics, and relaxations with a learned potential, and not DFT (112 atoms): 108 s on one shared H100.", "relaxations with a learned potential, and not DFT, 2 runs (112 to 159 atoms): 1 to 2 s each on one shared H100.", "rev-vdW-DF2 relaxation of a slab in our DFT code, 9 runs (112 to 159 atoms): 96 to 1,120 s each on 16 vCPUs (AMD EPYC, Intel Xeon).", "rev-vdW-DF2 single point on a slab in our DFT code, with a search for lower electronic states, 7 runs (112 to 159 atoms): 76 to 1,914 s each on 16 vCPUs (AMD EPYC, Intel Xeon).", "a search for a fragment's poses with the learned potential PET-MAD (146 atoms): 4,624 s on 16 vCPUs (Intel Xeon).", "a search for a fragment's poses among spectators with the learned potential PET-MAD (159 atoms): 2,766 s on 16 vCPUs (Intel Xeon).", "a search for spectators' places around a held fragment with the learned potential PET-MAD (159 atoms): 202 s on 16 vCPUs (AMD EPYC).", "r²SCAN+rVV10 single point on a slab in our DFT code, with a search for lower electronic states, 4 runs (112 to 159 atoms): 475 to 1,016 s each on 16 vCPUs (AMD EPYC, Intel Xeon).", "optB88-vdW single point on a slab in our DFT code, with a search for lower electronic states, 4 runs (112 to 159 atoms): 76 to 267 s each on 16 vCPUs (AMD EPYC, Intel Xeon).", "RPBE single point on a slab in our DFT code, with a search for lower electronic states, 4 runs (112 to 159 atoms): 54 to 136 s each on 16 vCPUs (AMD EPYC, Intel Xeon).", "rev-vdW-DF2 force constants of an adsorbate by finite differences in our DFT code, 8 runs (159 atoms): 1,452 to 2,902 s each on 16 vCPUs (AMD EPYC, Intel Xeon).", "rev-vdW-DF2 relaxation with a molecule's height held in our DFT code, with the learned potential PET-MAD choosing the steps, 2 runs (159 atoms): 1,065 to 1,229 s each on 16 vCPUs (AMD EPYC, Intel Xeon)."]}